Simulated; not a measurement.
{"formula": "La8Si3Te4S", "space_group": "R-3m", "property": "Bader charges", "method": {"name": "r²SCAN+rVV10, with Bader's analysis of the density", "program": "our DFT code", "known_error": "In our tests on over 100 crystals, our DFT code's and VASP's mean charges of an element differed by 0.01 e in the median, and by about 0.3 e at most, in perchlorates, where our DFT code's match a calculation with all the electrons."}, "notes": ["A Bader charge is not an oxidation state: in a salt it's usually smaller, and in an alloy it also counts how the atoms share the space.", "Our own script averages the atoms' charges, and gives any maximum of the density on a bond between two like atoms of a non-metal or metalloid to those atoms.", "Electrons between the atoms, as in an electride, count as an atom's unless the density has a maximum there.", "The values leave out spin–orbit coupling."], "values": {"mean_charges_e": {"La": 1.56, "Si": -1.91, "Te": -1.32, "S": -1.48}, "mean_basin_volumes_Å3": {"La": 24.2, "Si": 36.8, "Te": 42.6, "S": 31.5}}, "structure": {"cell": {"a": 8.853, "c": 22.343}, "sites": [["La", "6c", 0, 0, 0.2419], ["La", "18h", 0.1653, 0.8347, 0.0927], ["Si", "9d", 0.5, 0, 0.5], ["Te", "3a", 0, 0, 0], ["Te", "9e", 0.5, 0, 0], ["S", "3b", 0, 0, 0.5]], "relaxed_in": "r²SCAN+rVV10", "starting_structure": "a calculated one from the Alexandria database"}, "ground_state": {"method": "r²SCAN+rVV10", "program": "our DFT code", "energy_above_hull_meV_per_atom": 9, "magnetic_order": "none"}, "run_times": {"this_property": ["Our DFT code, r²SCAN+rVV10 single point with Bader charges (16 atoms, 432 k-points): 29 s on 16 vCPUs (AMD EPYC)."]}}